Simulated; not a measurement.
{"formula": "C18H16FNO", "space_group": "P2_1", "property": "Bader charges", "method": {"name": "r²SCAN+rVV10, with Bader's analysis of the density", "program": "our DFT code", "known_error": "In our tests on over 100 crystals, our DFT code's and VASP's mean charges of an element differed by 0.01 e in the median, and by about 0.3 e at most, in perchlorates, where our DFT code's match a calculation with all the electrons."}, "notes": ["Sites are numbered by element in the order of the structure's list, and are given only where an element's atoms differ by 0.05 e or more.", "A Bader charge is not an oxidation state: in a salt it's usually smaller, and in an alloy it also counts how the atoms share the space.", "Our own script averages the atoms' charges, and gives any maximum of the density on a bond between two like atoms of a non-metal or metalloid to those atoms.", "The remaining notes are on the crystal's structure and ground state.", "In a crystal of molecules, the gap in r²SCAN+rVV10 was typically 35 to 45% narrower than by G₀W₀ in our tests."], "values": {"mean_charges_e": {"C": 0.06, "H": 0.05, "O": -0.74, "N": -0.55, "F": -0.7}, "charges_of_unlike_sites_e": {"C1": -0.05, "C2": -0.01, "C3": 0.31, "C4": -0.05, "C5": 0.3, "C6": -0.04, "C7": 0.43, "C8": -0.02, "C9": -0.04, "C10": 0.0, "C11": -0.02, "C12": 0.0, "C13": 0.0, "C14": -0.05, "C15": -0.04, "C16": 0.45, "C17": 0.02, "C18": -0.04, "H1": 0.05, "H2": 0.03, "H3": 0.06, "H4": 0.05, "H5": 0.06, "H6": 0.04, "H7": 0.08, "H8": 0.04, "H9": 0.04, "H10": 0.04, "H11": 0.04, "H12": 0.06, "H13": 0.04, "H14": 0.07, "H15": 0.04, "H16": 0.08}, "mean_basin_volumes_Å3": {"C": 10.1, "H": 6.6, "O": 12.4, "N": 11.4, "F": 16.5}}, "structure": {"cell": {"a": 5.286, "b": 7.862, "c": 16.139, "beta": 95.69}, "sites": [["C", "2a", 0.015, -0.0064, 0.4665], ["C", "2a", 0.0158, 0.4575, 0.2307], ["C", "2a", 0.0382, 0.8552, 0.1688], ["C", "2a", 0.0468, 0.9123, 0.3207], ["C", "2a", 0.06, 0.5475, 0.1594], ["C", "2a", 0.1021, -0.0064, 0.5506], ["C", "2a", 0.1451, 0.7636, 0.0335], ["C", "2a", 0.1497, 0.91, 0.4081], ["C", "2a", 0.152, 0.8426, 0.2568], ["C", "2a", 0.169, 0.3206, 0.2572], ["C", "2a", 0.2339, 0.8851, 0.1047], ["C", "2a", 0.2545, 0.5, 0.1113], ["C", "2a", 0.2978, 0.5999, 0.0346], ["C", "2a", 0.3264, 0.9097, 0.5779], ["C", "2a", 0.3764, 0.8266, 0.4366], ["C", "2a", 0.3617, 0.2759, 0.2092], ["C", "2a", 0.4044, 0.3601, 0.1367], ["C", "2a", 0.4629, 0.8261, 0.5205], ["H", "2a", -0.0067, 0.0593, 0.5943], ["H", "2a", 0.1083, 0.4539, 0.8366], ["H", "2a", 0.139, 0.9976, 0.7347], ["H", "2a", 0.1322, 0.4804, 0.6923], ["H", "2a", 0.1609, 0.5586, 0.5543], ["H", "2a", 0.1257, 0.825, 0.9725], ["H", "2a", 0.1405, 0.2504, 0.3132], ["H", "2a", 0.231, 1.0173, 0.0842], ["H", "2a", 0.2391, 0.5234, 0.9792], ["H", "2a", 0.3315, 0.7745, 0.2667], ["H", "2a", 0.3968, 0.9087, 0.6433], ["H", "2a", 0.3622, 0.2598, 0.4591], ["H", "2a", 0.4266, 0.854, 0.1312], ["H", "2a", 0.4419, 0.8195, 0.8983], ["H", "2a", 0.4861, 0.7605, 0.3933], ["H", "2a", 0.4999, 0.6275, 0.0337], ["O", "2a", 0.1115, 0.218, 0.95], ["N", "2a", 0.0952, 0.1946, 0.8614], ["F", "2a", 0.4823, 0.6455, 0.7655]], "relaxed_in": "r²SCAN+rVV10", "starting_structure": "a measured one from the Crystallography Open Database"}, "ground_state": {"method": "r²SCAN+rVV10", "program": "our DFT code", "energy_above_hull_meV_per_atom": 263, "magnetic_order": "none"}, "run_times": {"this_property": ["Our DFT code, r²SCAN+rVV10 single point with Bader charges (74 atoms, 64 k-points): 44 s on 16 vCPUs (AMD EPYC)."]}}